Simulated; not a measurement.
{"formula": "La2CF", "space_group": "R3m", "property": "relaxed structure and formation energy", "method": {"name": "r²SCAN", "program": "dft", "known_error": "On compounds other than oxides and halides in our tests, it missed measured formation enthalpies by 0.06 eV per atom and volumes by 1.6% on average. Its competing phases and elements may have used any of our builds. Put on one zero, their energies agreed within 0.13 meV per atom in nine of ten, but about one magnetic run in fifty ended in another state."}, "notes": ["A learned potential took the relaxation's first steps, and DFT finished it. No distortion of lower symmetry was looked for, except any that an order of spins or orbitals brings, so the crystal may be unstable against one.", "The hull is built from a list of measured and predicted phases of these elements, in the same method. Most of those were relaxed by a learned potential and then loosely by DFT, which in a few left the potential's cell as it was.", "The states at the Fermi level are averaged over about 0.1 eV.", "A label such as La1 counts that element's sites, in the structure's order.", "The formation energy is relative to double hcp La, graphite and F₂ molecules."], "values": {"formation_energy_eV_per_atom": -1.607, "energy_above_hull_meV_per_atom": 69, "cohesive_energy_eV_per_atom": 5.7, "band_gap_eV": 0.0, "states_at_fermi_level_per_eV_per_atom": 0.46, "unenhanced_sommerfeld_coefficient_mJ_per_K2_per_mol_of_atoms": 1.09, "density_g_per_cm3": 6.44, "volume_Å3_per_atom": 19.92, "magnetic_order": "none", "dimensions_of_bonding": 3, "is_polar": true, "nearest_neighbours_Å": {"La–C": 2.59, "La–F": 2.81}, "neighbours": {"La1": "3 C at 2.60 Å and 3 F at 2.81 Å [LaC₃F₃ octahedron, angles 83 to 93°]", "La2": "3 C at 2.59 Å, 3 F at 2.90 Å and 10 La (3 at 3.62, 6 at 3.71 and 1 at 3.77 Å) [LaC₃F₃ trigonal prism]", "C": "6 La (3 at 2.59 and 3 at 2.60 Å)", "F": "6 La (3 at 2.81 and 3 at 2.90 Å)"}, "lowest_mixture_of_other_formulas": [{"formula": "La2C", "space_group": "R-3m", "share_of_atoms": 0.485, "formation_energy_eV_per_atom": -0.223, "structure_is_by_analogy": true}, {"formula": "La3CF5", "space_group": "C2/c", "share_of_atoms": 0.397, "formation_energy_eV_per_atom": -3.433, "structure_is_by_analogy": true}, {"formula": "La3C3F2", "space_group": "Cmcm", "share_of_atoms": 0.118, "formation_energy_eV_per_atom": -1.747, "structure_is_from": "our own calculations"}], "energy_above_that_mixture_meV_per_atom": 69}, "structure": {"cell": {"a": 3.71, "c": 20.054}, "sites": [["La", "3a", 0, 0, 0], ["La", "3a", 0, 0, 0.188], ["C", "3a", 0, 0, 0.5935], ["F", "3a", 0, 0, 0.4239]], "relaxed_in": "r²SCAN", "before_relaxation": {"source": "a calculated one from the Alexandria database", "space_group": "R3m", "cell": {"a": 3.711, "c": 20.291}, "sites": [["La", "3a", 0, 0, 0], ["La", "3a", 0, 0, 0.1898], ["C", "3a", 0, 0, 0.5944], ["F", "3a", 0, 0, 0.424]]}}, "notes_on_the_results": {"notes": ["Through its 3 C and 3 F, each La shares a face with 1 La, edges with 9 La, and corners with 9 La (La–C/F–La 136 to 180°).", "Another structure of this formula, one built by analogy in space group R-3m, lies 65 meV per atom below the crystal. That structure has a formation energy of −1.673 eV per atom and 19.6 Å³ per atom, and is listed with 4 atoms in its primitive cell. On its own mesh of k-points, that structure's gap is zero in r²SCAN.", "No lower state came from starting with parallel or opposed spins. The first, coarse run had moments, which died in the relaxation."]}, "run_times": {"relaxation_and_ground_state": ["The learned potential PET-MAD, first guess at the structure, which DFT may not use (4 atoms): 10 s on 4 vCPUs (AMD EPYC).", "r²SCAN single point, 10 runs: from 7 s (4 atoms, 400 k-points, light settings) to 35 s (8 atoms, 200 k-points, spin-polarised, light settings) on 4 vCPUs (Intel Xeon), summing to 2.6 min.", "r²SCAN relaxation, 2 runs (4 atoms, 500 k-points, spin-polarised, 6 steps): 34 to 66 s each on 4 vCPUs (Intel Xeon).", "r²SCAN relaxation (4 atoms, 2,916 k-points, 5 steps): 13 s on 16 vCPUs (AMD EPYC).", "r²SCAN single point with band energies (4 atoms, 578 k-points, bands at 300 k-points): 29 s on 4 vCPUs (Intel Xeon).", "Together these used 23 vCPU-minutes."]}}